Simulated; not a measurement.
{"formula": "HfCoRhZn", "space_group": "F-43m", "property": "relaxed structure and formation energy", "method": {"name": "r²SCAN", "program": "dft", "known_error": "On magnetic metals in our tests, it missed measured formation enthalpies by 0.08 eV per atom and volumes by 2% on average. Its competing phases and elements may have used any of our builds. Put on one zero, their energies agreed within 0.13 meV per atom in nine of ten, but about one magnetic run in fifty ended in another state."}, "notes": ["A learned potential took the relaxation's first steps, and DFT finished it. No distortion of lower symmetry was looked for, except any that an order of spins or orbitals brings, so the crystal may be unstable against one.", "The values with spin–orbit coupling rest on a further run, with no atom moved and the spins started along c. All the others leave it out.", "The hull is built from a list of measured and predicted phases of these elements, in the same method. Most of those were relaxed by a learned potential and then loosely by DFT, which in a few left the potential's cell as it was.", "In our tests the cohesive energies of 22 transition metals missed by 0.4 eV per atom on average, and a compound carries its elements' errors in proportion.", "The states at the Fermi level are averaged over about 0.1 eV.", "Our list of phases has no other structure of this formula, so none was compared.", "r²SCAN puts the magnetic metals Cr, Fe and Co too low in energy beside many of their compounds, so one that has been made can seem unstable, most of all where that element is among its competing phases. In our tests, the formation energies of CoSb, Co₂P, Zr₂Co, HfCo₂, FeGe, FeSi and Cr₃Si lay about 0.1 to 0.2 eV per atom above measured ones, but those of Pt's alloys with Cr or Fe (CrPt₃, FePt, FePt₃ and Fe₃Pt) lay about as far below.", "r²SCAN can give a metal moments that are too large, or that the real one lacks, and can choose the wrong order."], "caution": "Some of these results are doubtful; see the notes after them.", "structure": {"cell": {"a": 6.13}, "sites": [["Hf", "4a", 0, 0, 0], ["Co", "4c", 0.25, 0.25, 0.25], ["Rh", "4d", 0.75, 0.75, 0.75], ["Zn", "4b", 0.5, 0.5, 0.5]], "relaxed_in": "r²SCAN", "before_relaxation": {"source": "a calculated one from the Open Quantum Materials Database", "space_group": "F-43m", "cell": {"a": 6.147}, "sites": [["Hf", "4a", 0, 0, 0], ["Co", "4c", 0.25, 0.25, 0.25], ["Rh", "4d", 0.75, 0.75, 0.75], ["Zn", "4b", 0.5, 0.5, 0.5]]}}, "values": {"formation_energy_eV_per_atom": -0.534, "energy_above_hull_meV_per_atom": 40, "cohesive_energy_eV_per_atom": 5.03, "band_gap_eV": 0.0, "states_at_fermi_level_per_eV_per_atom": 0.28, "unenhanced_sommerfeld_coefficient_mJ_per_K2_per_mol_of_atoms": 0.66, "density_g_per_cm3": 11.7, "volume_Å3_per_atom": 14.39, "magnetic_order": "antiferromagnetic", "kind_of_order_is_decided_in_this_method": true, "net_moment_μB_per_formula_unit": 0.0, "formation_energy_with_spin_orbit_eV_per_atom": -0.539, "band_gap_with_spin_orbit_eV": 0.0, "states_at_fermi_level_with_spin_orbit_per_eV_per_atom": 0.26, "dimensions_of_bonding": 3, "is_polar": false, "nearest_neighbours_Å": {"Co–Zn": 2.65, "Hf–Co": 2.65, "Rh–Zn": 2.65}, "neighbours": {"Hf": "4 Co at 2.65 Å, 4 Rh at 2.65 Å and 6 Zn at 3.06 Å", "Co": "4 Zn at 2.65 Å, 4 Hf at 2.65 Å and 6 Rh at 3.06 Å", "Rh": "4 Zn at 2.65 Å, 4 Hf at 2.65 Å and 6 Co at 3.06 Å", "Zn": "4 Co at 2.65 Å, 4 Rh at 2.65 Å and 6 Hf at 3.06 Å"}, "lowest_mixture_of_other_formulas": [{"formula": "HfRh2Zn", "space_group": "Fm-3m", "share_of_atoms": 0.474, "formation_energy_eV_per_atom": -0.9, "structure_is_from": "the Materials Project"}, {"formula": "Hf6Co23", "space_group": "Fm-3m", "share_of_atoms": 0.213, "formation_energy_eV_per_atom": -0.211, "structure_is_from": "the Materials Project"}, {"formula": "HfCo", "space_group": "Pm-3m", "share_of_atoms": 0.162, "formation_energy_eV_per_atom": -0.412, "structure_is_from": "the Materials Project"}, {"formula": "HfRh2Zn20", "space_group": "Fd-3m", "share_of_atoms": 0.151, "formation_energy_eV_per_atom": -0.242, "structure_is_by_analogy": true}], "energy_above_that_mixture_meV_per_atom": 40}, "notes_on_the_results": {"notes": ["The formation energy is relative to hcp Hf, ferromagnetic fcc Co (lower in r²SCAN than its usual form), fcc Rh and hcp Zn.", "In its magnetic order, a distortion strains the crystal by up to 0.8%, which is averaged out in the structure that is given.", "It has no gap, as the valence and conduction bands overlap, by at least 0.64 eV.", "With spin–orbit coupling it has no gap, as the valence and conduction bands overlap by at least 0.64 eV. Without it there is none, as they overlap by at least 0.64 eV. The two overlaps come from different k-points, so a change in them needn't all be the coupling's."]}, "run_times": {"relaxation_and_ground_state": ["The learned potential PET-OMat, first guess at the structure, which DFT may not use (4 atoms): 8 s on 4 vCPUs (AMD EPYC).", "r²SCAN single point, 8 runs: from 7 s (4 atoms, 8×8×8 k-mesh, light settings) to 41 s (16 atoms, 128 k-points, spin-polarised, light settings) on 4 vCPUs (AMD EPYC), summing to 2.5 min.", "r²SCAN single point, 2 runs (spin-polarised): 32 s (8 atoms, 2,048 k-points) and 61 s (16 atoms, 1,024 k-points) on 16 vCPUs (AMD EPYC).", "r²SCAN relaxation, 2 runs (4 atoms, 9×9×9 k-mesh, spin-polarised): 15 s (4 steps) and 22 s (6 steps) on 4 vCPUs (AMD EPYC).", "r²SCAN relaxation, 5 runs (spin-polarised): from 15 s (4 atoms, 15×15×15 k-mesh, 4 steps) to 52 s (8 atoms, 2,048 k-points, 4 steps) on 16 vCPUs (AMD EPYC), summing to 2.3 min.", "r²SCAN single point with band energies, 4 runs (16 atoms, 1,024 k-points, spin-polarised): from 65 s (bands at 22 k-points) to 2.8 min (bands at 303 k-points) on 16 vCPUs (AMD EPYC), summing to 6.6 min.", "r²SCAN single point with density of states (16 atoms, 75 k-points, 600-point k-mesh for the density of states, spin-polarised): 28 s on 16 vCPUs (AMD EPYC).", "r²SCAN+SOC single point with density of states (16 atoms, 75 k-points, 600-point k-mesh for the density of states): 56 s on 16 vCPUs (AMD EPYC).", "r²SCAN+SOC single point with band energies (16 atoms, 75 k-points, bands at 10 k-points): 32 s on 16 vCPUs (AMD EPYC).", "Together these used 3.5 vCPU-hours."]}}